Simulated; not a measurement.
{"material": "amorphous Al₀.₅Sn₀.₅O₁.₀₇N₀.₄₆ on Si", "family": "amorphous insulators on silicon, germanium and other cubic channels", "design": {"channel": "Si", "host": "Al", "guest": "Sn", "share": 0.5, "nitrogen": 0.3}, "what": "one periodic stack of amorphous Al₀.₅Sn₀.₅O₁.₀₇N₀.₄₆ and Si(001), with two interfaces", "formula": "Al27Sn27N29O67Si88", "method": "A stack is periodic, with two abrupt interfaces on Si(001), and has no native oxide, interlayer, hydrogen or fixed charge. The insulator has just enough extra anions to take the electrons of the faces' cut bonds. The insulator was melted and quenched between the faces by the learned potential PET-MAD, with every mass set to 25 u, under restraints that keep the channel whole, its back bonds free of anions, the anions apart and the film unpolarised. Then r²SCAN relaxed it for up to about eight steps at one k-point, with the channel's inner planes held, and lined up the two sides by the potentials at their atoms. The insulator's edges are medians over 6 cells of the glass alone, which PET-MAD quenched and r²SCAN relaxed. They are from PBE0 with 1/ε∞ of exact exchange, in one snapshot of PET-MAD's zero-point and 300 K vibrations. The channel's edges are HSE06's at r²SCAN's lattice, with the valence edge raised as spin–orbit coupling raises r²SCAN's. The code is our DFT code, but for the channel's lattice and spin–orbit shift and the glass's ε∞, which are VASP's.", "check_against_measurements": {"summary": "This method failed its check, against internal photoemission from one group on 12 channels and photoemission from seven groups on silicon. Between channels, a change in the insulator's conduction edge over the channel's valence edge was 0.68 eV off (root mean square), where 0.5 was allowed and predicting no change gives 0.70. A change of insulator was 0.69 eV off for electrons, against 0.64, and 0.87 for holes, against 0.92. Without silica, both were about twice as far off as predicting no change. Against internal photoemission, the conduction edges of insulators other than silica lay 0.5 eV too low on silicon, on average, and 0.5 eV too high on germanium. Barriers for holes were 0.7 eV too high on average, and Al₂O₃'s and HfO₂'s on silicon 0.9 to 2.3 eV too high. Nine of the alloy channels weren't compared, SiGe among them. The channel's gap, which the barrier for electrons subtracts, is unchecked, as are the density, the permittivity and the bonds.", "properties": {}}, "caveats": ["The potential feels no long-range field, and it sets where the ions near the interface end up, and so the interface's dipole. Melting eight pairs again in r²SCAN moved their mean barriers by up to 0.7 eV, and the standard errors leave that out.", "A stack has a gap if r²SCAN gives it over 0.3 eV at its one k-point. The others are averaged in, and the mean is unsound if they are the majority.", "By our own rule, a cell is partly crystallised if its cations' strongest Bragg peak is over half a perfect crystal's. Glassy ones have 0.15 to 0.4 of it, and some lie between.", "The hybrid's gaps of these glasses can miss those of real films by about 2 eV either way. Silica's is 9.9 eV against a measured 8.9 (Afanas'ev and Stesmans, 2000)."], "against_photoemission": "This very pair wasn't compared. In the check's Al₂O₃ on Si, the insulator's conduction edge over the channel's valence edge is 1.37 eV below the median of 4 series of measurements (whose values span 0.6 eV), and the barrier for holes is 1.87 eV above the median of 6 series of measurements (whose values span 1.0 eV). In the check's Al₂Hf₂O₇ on Si, the insulator's conduction edge over the channel's valence edge is 0.76 eV below one group's measured value, and the barrier for holes is 1.77 eV above one group's measured value. In the check's AlLaO₃ on Si, the insulator's conduction edge over the channel's valence edge is within 0.1 eV of one group's measured value, and the barrier for holes is 0.36 eV above what follows from that group's gap of the insulator. Nitrogen moves the valence edge, and this design may miss by another amount.", "this_stack": {"electron_barrier_ev": null, "hole_barrier_ev": null, "r2scan_gap_at_one_k_point_ev": 0.082}, "mean_of_all_stacks": {"electron_barrier_ev": null, "hole_barrier_ev": null, "percent_with_a_gap": 10.0}, "partly_crystallised": false, "strongest_bragg_peak_of_the_cations": 0.196, "mean_atom_of_the_channel_faces": {"bonds_to_insulator_anions": 2.062, "bonds_to_insulator_cations": 0.125, "bonds_along_the_face": 0.0, "share_with_under_four_bonds": 0.0}, "largest_force_left_ev_angstrom": 0.071, "quench_ps": 14.1, "structure_from_learned_potential": {"lattice_angstrom": [[10.88, 0.0, 0.0], [0.0, 10.88, 0.0], [0.0, 0.0, 32.032]], "sites_fractional": [["Si", 0.9676, 0.9788, 0.4236], ["Si", 0.2725, 0.2595, 0.4255], ["Si", 0.9738, 0.4837, 0.4271], ["Si", 0.2664, 0.7834, 0.4253], ["Si", 0.4575, 0.0069, 0.4355], ["Si", 0.7632, 0.2818, 0.4315], ["Si", 0.4775, 0.4739, 0.4245], ["Si", 0.7841, 0.7505, 0.4214], ["Si", 0.1221, 0.372, 0.387], ["Si", 0.3748, 0.1263, 0.3807], ["Si", 0.1216, 0.8813, 0.3819], ["Si", 0.3718, 0.6284, 0.3851], ["Si", 0.624, 0.3729, 0.3829], ["Si", 0.8679, 0.1343, 0.3847], ["Si", 0.641, 0.8668, 0.3835], ["Si", 0.8859, 0.6176, 0.3766], ["Si", 0.0003, 0.2502, 0.3415], ["Si", 0.2487, 0.0012, 0.3394], ["Si", 0.0052, 0.7524, 0.3383], ["Si", 0.2457, 0.5007, 0.3424], ["Si", 0.5025, 0.2491, 0.3395], ["Si", 0.7518, 0.0041, 0.34], ["Si", 0.4995, 0.7494, 0.3415], ["Si", 0.7475, 0.4977, 0.3393], ["Si", 0.125, 0.125, 0.2972], ["Si", 0.375, 0.375, 0.2972], ["Si", 0.125, 0.625, 0.2972], ["Si", 0.375, 0.875, 0.2972], ["Si", 0.625, 0.125, 0.2972], ["Si", 0.875, 0.375, 0.2972], ["Si", 0.625, 0.625, 0.2972], ["Si", 0.875, 0.875, 0.2972], ["Si", 0.0, 0.0, 0.2547], ["Si", 0.25, 0.25, 0.2547], ["Si", 0.0, 0.5, 0.2547], ["Si", 0.25, 0.75, 0.2547], ["Si", 0.5, 0.0, 0.2547], ["Si", 0.75, 0.25, 0.2547], ["Si", 0.5, 0.5, 0.2547], ["Si", 0.75, 0.75, 0.2547], ["Si", 0.125, 0.375, 0.2123], ["Si", 0.375, 0.125, 0.2123], ["Si", 0.125, 0.875, 0.2123], ["Si", 0.375, 0.625, 0.2123], ["Si", 0.625, 0.375, 0.2123], ["Si", 0.875, 0.125, 0.2123], ["Si", 0.625, 0.875, 0.2123], ["Si", 0.875, 0.625, 0.2123], ["Si", 0.0, 0.25, 0.1698], ["Si", 0.25, 0.0, 0.1698], ["Si", 0.0, 0.75, 0.1698], ["Si", 0.25, 0.5, 0.1698], ["Si", 0.5, 0.25, 0.1698], ["Si", 0.75, 0.0, 0.1698], ["Si", 0.5, 0.75, 0.1698], ["Si", 0.75, 0.5, 0.1698], ["Si", 0.125, 0.125, 0.1274], ["Si", 0.375, 0.375, 0.1274], ["Si", 0.125, 0.625, 0.1274], ["Si", 0.375, 0.875, 0.1274], ["Si", 0.625, 0.125, 0.1274], ["Si", 0.875, 0.375, 0.1274], ["Si", 0.625, 0.625, 0.1274], ["Si", 0.875, 0.875, 0.1274], ["Si", 0.0001, 0.0031, 0.084], ["Si", 0.2503, 0.2483, 0.0845], ["Si", 0.0008, 0.5047, 0.0836], ["Si", 0.2446, 0.7527, 0.0847], ["Si", 0.5003, 0.0011, 0.0837], ["Si", 0.7485, 0.2517, 0.0837], ["Si", 0.5082, 0.4973, 0.085], ["Si", 0.7487, 0.7485, 0.0829], ["Si", 0.1317, 0.3801, 0.0432], ["Si", 0.3765, 0.1276, 0.0406], ["Si", 0.1249, 0.8823, 0.04], ["Si", 0.3778, 0.6245, 0.0476], ["Si", 0.6323, 0.3787, 0.0383], ["Si", 0.875, 0.129, 0.0414], ["Si", 0.6223, 0.8748, 0.0402], ["Si", 0.8788, 0.6298, 0.0387], ["Si", 0.9887, 0.2749, 0.0011], ["Si", 0.2666, 0.9914, 0.995], ["Si", 0.9789, 0.7848, 0.9951], ["Si", 0.2863, 0.4818, 0.0019], ["Si", 0.4808, 0.2732, 0.9978], ["Si", 0.7637, 0.9876, 0.9984], ["Si", 0.4662, 0.7676, 0.0013], ["Si", 0.7789, 0.4856, 0.9931], ["Sn", 0.4356, 0.7707, 0.5379], ["N", 0.8862, 0.3768, 0.9781], ["O", 0.2877, 0.0277, 0.8574], ["Al", 0.1554, 0.6977, 0.5916], ["Sn", 0.9115, 0.1363, 0.8521], ["O", 0.5195, 0.1533, 0.8012], ["Sn", 0.3332, 0.92, 0.9079], ["O", 0.2064, 0.7395, 0.4675], ["O", 0.3635, 0.1251, 0.5877], ["O", 0.2566, 0.6841, 0.5493], ["Al", 0.5352, 0.3039, 0.8231], ["Sn", 0.6936, 0.1002, 0.7828], ["Al", 0.7909, 0.3994, 0.8213], ["N", 0.7244, 0.5447, 0.6344], ["N", 0.397, 0.4687, 0.7304], ["O", 0.6546, 0.3792, 0.707], ["Al", 0.4208, 0.332, 0.9186], ["N", 0.0184, 0.9868, 0.8703], ["O", 0.7025, 0.0393, 0.957], ["N", 0.0309, 0.7522, 0.9469], ["Sn", 0.9929, 0.115, 0.6722], ["O", 0.7426, 0.9268, 0.7674], ["O", 0.5179, 0.9582, 0.9015], ["O", 0.9576, 0.2843, 0.688], ["N", 0.3882, 0.4865, 0.8934], ["N", 0.4926, 0.5778, 0.5622], ["N", 0.8004, 0.492, 0.5348], ["N", 0.2752, 0.0503, 0.7768], ["O", 0.8941, 0.2099, 0.5726], ["O", 0.593, 0.9595, 0.4218], ["N", 0.0801, 0.4974, 0.9041], ["O", 0.4006, 0.3884, 0.8188], ["O", 0.2502, 0.4752, 0.4949], ["O", 0.3958, 0.6307, 0.8081], ["N", 0.8371, 0.478, 0.8719], ["O", 0.6659, 0.113, 0.7197], ["Al", 0.1511, 0.1716, 0.7636], ["O", 0.4668, 0.8173, 0.7427], ["Al", 0.7212, 0.6026, 0.7903], ["O", 0.0036, 0.2965, 0.4922], ["O", 0.4782, 0.9004, 0.821], ["O", 0.5394, 0.2662, 0.8771], ["Sn", 0.2951, 0.5758, 0.6843], ["O", 0.6567, 0.7443, 0.8017], ["O", 0.3839, 0.3581, 0.4324], ["O", 0.2181, 0.4041, 0.6734], ["O", 0.8076, 0.208, 0.9014], ["Sn", 0.8222, 0.3944, 0.6676], ["O", 0.0174, 0.8674, 0.78], ["Al", 0.7273, 0.606, 0.8997], ["O", 0.6606, 0.6233, 0.7373], ["N", 0.5684, 0.6485, 0.8769], ["N", 0.7322, 0.2231, 0.481], ["Sn", 0.3208, 0.0355, 0.7143], ["Al", 0.8226, 0.5551, 0.4822], ["O", 0.7027, 0.0213, 0.8504], ["Al", 0.4316, 0.6387, 0.914], ["N", 0.6277, 0.4539, 0.8026], ["Sn", 0.1362, 0.612, 0.505], ["O", 0.0398, 0.246, 0.881], ["Sn", 0.572, 0.2283, 0.675], ["Al", 0.0629, 0.2046, 0.5808], ["N", 0.9899, 0.5792, 0.4687], ["Al", 0.4704, 0.2475, 0.5858], ["O", 0.3681, 0.8771, 0.9848], ["Al", 0.3996, 0.044, 0.8164], ["Al", 0.6296, 0.8003, 0.7478], ["O", 0.414, 0.2886, 0.5345], ["N", 0.4596, 0.636, 0.6632], ["N", 0.6669, 0.8397, 0.6877], ["Sn", 0.2789, 0.4806, 0.7813], ["Sn", 0.6286, 0.8359, 0.8601], ["Al", 0.3988, 0.7867, 0.7915], ["Sn", 0.9869, 0.6133, 0.7467], ["Sn", 0.4889, 0.8212, 0.6605], ["O", 0.3685, 0.8887, 0.4381], ["N", 0.7963, 0.2333, 0.8109], ["O", 0.4825, 0.0647, 0.4839], ["O", 0.2688, 0.2792, 0.9014], ["Al", 0.4811, 0.5339, 0.8435], ["O", 0.143, 0.3377, 0.5893], ["O", 0.735, 0.0046, 0.5577], ["Sn", 0.3145, 0.1215, 0.5231], ["Al", 0.7314, 0.0056, 0.6797], ["O", 0.3025, 0.9438, 0.5407], ["O", 0.62, 0.2043, 0.5671], ["O", 0.8914, 0.7583, 0.7222], ["Sn", 0.782, 0.6892, 0.6738], ["Sn", 0.5384, 0.5174, 0.6193], ["O", 0.8752, 0.7411, 0.6199], ["O", 0.0473, 0.7124, 0.8573], ["Al", 0.081, 0.1606, 0.4877], ["N", 0.8345, 0.418, 0.4429], ["O", 0.8865, 0.0109, 0.7092], ["Sn", 0.9333, 0.3697, 0.9156], ["N", 0.2374, 0.1733, 0.4669], ["Al", 0.5695, 0.4814, 0.7385], ["O", 0.2302, 0.5841, 0.9714], ["Al", 0.7386, 0.1269, 0.6016], ["Sn", 0.1325, 0.9603, 0.8166], ["Sn", 0.6382, 0.1225, 0.9062], ["O", 0.2433, 0.8053, 0.8091], ["N", 0.3281, 0.9156, 0.6678], ["N", 0.2857, 0.7313, 0.898], ["N", 0.8887, 0.5505, 0.7973], ["O", 0.1763, 0.5941, 0.633], ["Sn", 0.2869, 0.9597, 0.6049], ["O", 0.7275, 0.5473, 0.9509], ["Sn", 0.9491, 0.8308, 0.8958], ["Al", 0.2108, 0.688, 0.8456], ["O", 0.7392, 0.6797, 0.4628], ["Al", 0.1541, 0.1716, 0.9183], ["O", 0.2093, 0.3183, 0.755], ["O", 0.9568, 0.4571, 0.6248], ["O", 0.0297, 0.6407, 0.5606], ["O", 0.1296, 0.1259, 0.539], ["Al", 0.1196, 0.4354, 0.6297], ["N", 0.483, 0.3441, 0.6312], ["O", 0.5206, 0.2203, 0.9504], ["O", 0.7391, 0.2543, 0.6403], ["O", 0.4977, 0.6947, 0.9596], ["N", 0.1686, 0.5206, 0.8302], ["O", 0.1384, 0.1078, 0.7119], ["O", 0.0922, 0.0929, 0.621], ["N", 0.3813, 0.3794, 0.978], ["O", 0.06, 0.2209, 0.9605], ["Al", 0.225, 0.4303, 0.8803], ["O", 0.5216, 0.5101, 0.471], ["O", 0.1702, 0.6008, 0.7354], ["N", 0.235, 0.0375, 0.945], ["O", 0.872, 0.8675, 0.4338], ["Al", 0.1438, 0.6389, 0.9308], ["O", 0.8476, 0.0285, 0.6342], ["O", 0.8887, 0.5425, 0.6994], ["Al", 0.996, 0.5534, 0.8508], ["Sn", 0.9407, 0.909, 0.5848], ["O", 0.0431, 0.1271, 0.8002], ["N", 0.4071, 0.1934, 0.7035], ["Sn", 0.4133, 0.4697, 0.5203], ["O", 0.1353, 0.8495, 0.607], ["O", 0.6171, 0.0641, 0.6424], ["Al", 0.3118, 0.3253, 0.7098], ["Sn", 0.8672, 0.5746, 0.5868], ["O", 0.4429, 0.8439, 0.5991], ["O", 0.8712, 0.8884, 0.9861], ["Sn", 0.6439, 0.0974, 0.5156], ["Al", 0.897, 0.9014, 0.7486], ["O", 0.0066, 0.0347, 0.4674], ["Sn", 0.8505, 0.3162, 0.5226], ["N", 0.7819, 0.7645, 0.8888]]}, "structure_after_r2scan": {"lattice_angstrom": [[10.88, 0.0, 0.0], [0.0, 10.88, 0.0], [0.0, 0.0, 32.032]], "sites_fractional": [["Si", 0.9652, 0.9765, 0.4249], ["Si", 0.2717, 0.2546, 0.4258], ["Si", 0.9734, 0.4813, 0.4282], ["Si", 0.2655, 0.7806, 0.4267], ["Si", 0.4578, 0.0027, 0.4362], ["Si", 0.7621, 0.2785, 0.4323], ["Si", 0.4753, 0.4699, 0.4253], ["Si", 0.7831, 0.7479, 0.4223], ["Si", 0.1209, 0.3699, 0.388], ["Si", 0.3757, 0.1234, 0.3812], ["Si", 0.1211, 0.8795, 0.3825], ["Si", 0.3714, 0.6269, 0.3854], ["Si", 0.6236, 0.3713, 0.3828], ["Si", 0.866, 0.1318, 0.3845], ["Si", 0.6406, 0.8646, 0.384], ["Si", 0.8856, 0.6151, 0.3777], ["Si", 0.9991, 0.2494, 0.342], ["Si", 0.2485, 0.9997, 0.3399], ["Si", 0.0039, 0.7506, 0.3391], ["Si", 0.2454, 0.4989, 0.343], ["Si", 0.5018, 0.2476, 0.3399], ["Si", 0.7499, 0.001, 0.3404], ["Si", 0.4996, 0.7494, 0.3422], ["Si", 0.7476, 0.4974, 0.3396], ["Si", 0.125, 0.125, 0.2972], ["Si", 0.375, 0.375, 0.2972], ["Si", 0.125, 0.625, 0.2972], ["Si", 0.375, 0.875, 0.2972], ["Si", 0.625, 0.125, 0.2972], ["Si", 0.875, 0.375, 0.2972], ["Si", 0.625, 0.625, 0.2972], ["Si", 0.875, 0.875, 0.2972], ["Si", 0.0, 0.0, 0.2547], ["Si", 0.25, 0.25, 0.2547], ["Si", 0.0, 0.5, 0.2547], ["Si", 0.25, 0.75, 0.2547], ["Si", 0.5, 0.0, 0.2547], ["Si", 0.75, 0.25, 0.2547], ["Si", 0.5, 0.5, 0.2547], ["Si", 0.75, 0.75, 0.2547], ["Si", 0.125, 0.375, 0.2123], ["Si", 0.375, 0.125, 0.2123], ["Si", 0.125, 0.875, 0.2123], ["Si", 0.375, 0.625, 0.2123], ["Si", 0.625, 0.375, 0.2123], ["Si", 0.875, 0.125, 0.2123], ["Si", 0.625, 0.875, 0.2123], ["Si", 0.875, 0.625, 0.2123], ["Si", 0.0, 0.25, 0.1698], ["Si", 0.25, 0.0, 0.1698], ["Si", 0.0, 0.75, 0.1698], ["Si", 0.25, 0.5, 0.1698], ["Si", 0.5, 0.25, 0.1698], ["Si", 0.75, 0.0, 0.1698], ["Si", 0.5, 0.75, 0.1698], ["Si", 0.75, 0.5, 0.1698], ["Si", 0.125, 0.125, 0.1274], ["Si", 0.375, 0.375, 0.1274], ["Si", 0.125, 0.625, 0.1274], ["Si", 0.375, 0.875, 0.1274], ["Si", 0.625, 0.125, 0.1274], ["Si", 0.875, 0.375, 0.1274], ["Si", 0.625, 0.625, 0.1274], ["Si", 0.875, 0.875, 0.1274], ["Si", 0.9996, 0.0024, 0.0843], ["Si", 0.25, 0.2482, 0.0849], ["Si", 0.9999, 0.5048, 0.084], ["Si", 0.245, 0.7519, 0.0851], ["Si", 0.5002, 0.9999, 0.084], ["Si", 0.7484, 0.2507, 0.0841], ["Si", 0.5075, 0.4973, 0.0854], ["Si", 0.7482, 0.7479, 0.0833], ["Si", 0.1298, 0.3794, 0.0437], ["Si", 0.375, 0.1252, 0.0411], ["Si", 0.1231, 0.8794, 0.0404], ["Si", 0.3765, 0.6233, 0.0477], ["Si", 0.6301, 0.3765, 0.039], ["Si", 0.8726, 0.1263, 0.0416], ["Si", 0.6203, 0.8721, 0.0404], ["Si", 0.876, 0.628, 0.0387], ["Si", 0.9857, 0.2732, 0.0033], ["Si", 0.2641, 0.9888, 0.9969], ["Si", 0.9762, 0.7822, 0.9969], ["Si", 0.2845, 0.4791, 0.0032], ["Si", 0.4795, 0.2699, 0.9994], ["Si", 0.7616, 0.9838, 0.9993], ["Si", 0.4648, 0.766, 0.0017], ["Si", 0.7741, 0.4827, 0.9949], ["Sn", 0.4321, 0.7616, 0.5392], ["N", 0.8823, 0.3741, 0.98], ["O", 0.2815, 0.0159, 0.8581], ["Al", 0.1501, 0.693, 0.5928], ["Sn", 0.9077, 0.1287, 0.8541], ["O", 0.514, 0.1447, 0.8019], ["Sn", 0.326, 0.9135, 0.9105], ["O", 0.2069, 0.7355, 0.4691], ["O", 0.3573, 0.119, 0.5889], ["O", 0.2525, 0.6795, 0.551], ["Al", 0.5278, 0.2954, 0.824], ["Sn", 0.6897, 0.0912, 0.7846], ["Al", 0.7865, 0.3903, 0.8226], ["N", 0.7186, 0.5372, 0.6358], ["N", 0.391, 0.4609, 0.7309], ["O", 0.6483, 0.3706, 0.7082], ["Al", 0.4158, 0.3283, 0.9207], ["N", 0.0097, 0.9765, 0.8706], ["O", 0.6979, 0.0296, 0.9571], ["N", 0.0282, 0.747, 0.9484], ["Sn", 0.9863, 0.1088, 0.6734], ["O", 0.7374, 0.9184, 0.7673], ["O", 0.5099, 0.9544, 0.9012], ["O", 0.9449, 0.2748, 0.6915], ["N", 0.3834, 0.4809, 0.8939], ["N", 0.4895, 0.5713, 0.5626], ["N", 0.7963, 0.4874, 0.5359], ["N", 0.2702, 0.0418, 0.7775], ["O", 0.8882, 0.2044, 0.5734], ["O", 0.5942, 0.9539, 0.4239], ["N", 0.0751, 0.4921, 0.905], ["O", 0.3951, 0.3815, 0.8194], ["O", 0.248, 0.4712, 0.4964], ["O", 0.3949, 0.6212, 0.8069], ["N", 0.8324, 0.4701, 0.8731], ["O", 0.6605, 0.1044, 0.7211], ["Al", 0.1465, 0.1641, 0.7649], ["O", 0.4617, 0.8088, 0.7433], ["Al", 0.7156, 0.5943, 0.7914], ["O", 0.0058, 0.296, 0.4965], ["O", 0.473, 0.8913, 0.821], ["O", 0.5335, 0.2581, 0.8776], ["Sn", 0.2889, 0.5677, 0.6853], ["O", 0.6544, 0.7373, 0.8026], ["O", 0.3801, 0.3566, 0.4335], ["O", 0.2116, 0.3962, 0.674], ["O", 0.8006, 0.1997, 0.9022], ["Sn", 0.815, 0.3864, 0.6689], ["O", 0.014, 0.8649, 0.7803], ["Al", 0.72, 0.5995, 0.9013], ["O", 0.6544, 0.6143, 0.7383], ["N", 0.5621, 0.6423, 0.8772], ["N", 0.7312, 0.2178, 0.4818], ["Sn", 0.3133, 0.0288, 0.715], ["Al", 0.8203, 0.5529, 0.4833], ["O", 0.6962, 0.0126, 0.8504], ["Al", 0.4251, 0.6329, 0.915], ["N", 0.6231, 0.4445, 0.8035], ["Sn", 0.1339, 0.6077, 0.5059], ["O", 0.0341, 0.2382, 0.8832], ["Sn", 0.5662, 0.2199, 0.6761], ["Al", 0.0583, 0.199, 0.5813], ["N", 0.9877, 0.5762, 0.4704], ["Al", 0.4666, 0.2386, 0.5861], ["O", 0.3656, 0.8753, 0.9846], ["Al", 0.3942, 0.0348, 0.8175], ["Al", 0.6247, 0.7926, 0.7489], ["O", 0.4102, 0.2818, 0.5354], ["N", 0.4516, 0.6285, 0.663], ["N", 0.661, 0.8309, 0.6887], ["Sn", 0.2741, 0.4741, 0.7824], ["Sn", 0.6225, 0.8287, 0.861], ["Al", 0.3924, 0.7776, 0.792], ["Sn", 0.9804, 0.6023, 0.7478], ["Sn", 0.4834, 0.8132, 0.662], ["O", 0.3667, 0.8863, 0.4394], ["N", 0.7955, 0.2246, 0.8114], ["O", 0.4814, 0.0598, 0.4849], ["O", 0.2643, 0.2749, 0.9026], ["Al", 0.4753, 0.5265, 0.8444], ["O", 0.1372, 0.3329, 0.5896], ["O", 0.7367, 0.996, 0.5587], ["Sn", 0.3113, 0.1144, 0.5231], ["Al", 0.7259, 0.9973, 0.6808], ["O", 0.3029, 0.937, 0.5411], ["O", 0.6153, 0.1918, 0.5674], ["O", 0.888, 0.7488, 0.7235], ["Sn", 0.7763, 0.6812, 0.675], ["Sn", 0.5331, 0.509, 0.6196], ["O", 0.8676, 0.7355, 0.6209], ["O", 0.0387, 0.7053, 0.8585], ["Al", 0.0792, 0.1591, 0.489], ["N", 0.8358, 0.4127, 0.4445], ["O", 0.8816, 0.0002, 0.7092], ["Sn", 0.9284, 0.3635, 0.9179], ["N", 0.2347, 0.1707, 0.4679], ["Al", 0.5637, 0.4723, 0.7401], ["O", 0.2321, 0.5785, 0.9707], ["Al", 0.735, 0.121, 0.6024], ["Sn", 0.1275, 0.9541, 0.8181], ["Sn", 0.6306, 0.1164, 0.9079], ["O", 0.237, 0.7958, 0.8097], ["N", 0.3234, 0.909, 0.6686], ["N", 0.279, 0.7262, 0.8986], ["N", 0.8832, 0.5416, 0.7985], ["O", 0.17, 0.5883, 0.6343], ["Sn", 0.2849, 0.9526, 0.6051], ["O", 0.7209, 0.5399, 0.9519], ["Sn", 0.9424, 0.8229, 0.8982], ["Al", 0.2009, 0.6829, 0.8472], ["O", 0.7377, 0.678, 0.464], ["Al", 0.1509, 0.1697, 0.9212], ["O", 0.2045, 0.3111, 0.7563], ["O", 0.9507, 0.4488, 0.6264], ["O", 0.026, 0.6319, 0.5624], ["O", 0.1266, 0.1175, 0.5402], ["Al", 0.114, 0.4294, 0.6302], ["N", 0.4799, 0.3352, 0.6317], ["O", 0.518, 0.2169, 0.9515], ["O", 0.7331, 0.2476, 0.6408], ["O", 0.4938, 0.6949, 0.9591], ["N", 0.1636, 0.515, 0.8311], ["O", 0.1325, 0.1025, 0.7128], ["O", 0.0857, 0.0915, 0.6225], ["N", 0.3798, 0.3759, 0.9795], ["O", 0.0566, 0.2211, 0.9622], ["Al", 0.22, 0.425, 0.8816], ["O", 0.5222, 0.5037, 0.4718], ["O", 0.1623, 0.5936, 0.7357], ["N", 0.2294, 0.034, 0.9465], ["O", 0.873, 0.8631, 0.4353], ["Al", 0.1394, 0.6334, 0.9323], ["O", 0.8422, 0.0221, 0.6347], ["O", 0.8815, 0.5331, 0.701], ["Al", 0.9893, 0.5457, 0.8525], ["Sn", 0.9285, 0.9036, 0.5851], ["O", 0.0418, 0.1224, 0.8027], ["N", 0.4012, 0.1861, 0.7042], ["Sn", 0.412, 0.4616, 0.5202], ["O", 0.1324, 0.845, 0.608], ["O", 0.6123, 0.0565, 0.6436], ["Al", 0.3051, 0.3176, 0.7105], ["Sn", 0.8626, 0.5676, 0.5882], ["O", 0.4411, 0.8375, 0.6004], ["O", 0.8703, 0.8863, 0.9859], ["Sn", 0.646, 0.0876, 0.5154], ["Al", 0.892, 0.8929, 0.7492], ["O", 0.9999, 0.0369, 0.4684], ["Sn", 0.8475, 0.3123, 0.5231], ["N", 0.7749, 0.7581, 0.8903]]}, "definitions": "The barrier for holes is the channel's valence edge less the insulator's, and that for electrons is the insulator's conduction edge less the channel's. By our own rule, the glass's valence edge passes over one filled level for every 20 anions, which in oxides usually puts it 0.2 to 0.7 eV under the highest, and with nitrogen can put it further. Its conduction edge passes over up to as many empty levels that are spread over fewer than ten atoms.", "notes_on_the_results": {"why_null": "Most of this design's stacks have no gap, so charge can cross their interfaces and pin the line-up. The mean barriers are left null, as are those of each stack with no gap."}, "run_times": ["r²SCAN and HSE06 on the channel's crystal in our DFT code (8 atoms): 26 s on 16 vCPUs (Intel Xeon).", "melt, quench and vibrations of the glass with PET-MAD, 6 runs (121 atoms): 2,800 to 3,407 s each on 4 vCPUs (AMD EPYC).", "r²SCAN relaxation of the glass in our DFT code, 6 runs (121 atoms): 227 to 427 s each on 16 vCPUs (AMD EPYC).", "levels of the glass in our DFT code, once with HSE06 and twice with dielectric-dependent PBE0, 6 runs (121 atoms): 263 to 874 s each on 16 vCPUs (AMD EPYC, Intel Xeon).", "melt and quench of the insulator on the channel with PET-MAD, 10 runs (238 atoms): 907 to 1,417 s each on 16 vCPUs (AMD EPYC).", "r²SCAN relaxation of the stack in our DFT code, 10 runs (238 atoms): 168 to 496 s each on 16 vCPUs (AMD EPYC, Intel Xeon)."]}